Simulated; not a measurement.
{"formula": "Ba5Sb2AsO", "space_group": "Cmc2_1", "property": "altermagnetism and spin splitting", "method": {"name": "r²SCAN+rVV10", "program": "dft", "known_error": "Its classing of a given order agreed with a second analysis for all 137 antiferromagnets in our tests, so it is as sure as the calculated order and structure."}, "notes": ["The values leave out spin–orbit coupling.", "The remaining notes are on the crystal's structure and ground state.", "r²SCAN+rVV10 can choose the wrong magnetic order, or give one to a crystal that really has none."], "caution": "Some of these results are doubtful; see the notes after them.", "values": {"is_altermagnet": false, "largest_spin_moment_within_a_sphere_μB": 0.25, "best_other_order_less_best_altermagnet_meV_per_magnetic_atom": -0.5}, "structure": {"cell": {"a": 5.092, "b": 19.444, "c": 12.717}, "sites": [["Ba", "4a", 0, 0.0465, 0], ["Ba", "4a", 0, 0.1385, 0.2817], ["Ba", "4a", 0, 0.142, 0.6629], ["Ba", "4a", 0, 0.2396, 0.9478], ["Ba", "4a", 0, 0.4976, 0.2319], ["Sb", "4a", 0, 0.3262, 0.6031], ["Sb", "4a", 0, 0.4143, 0.9763], ["As", "4a", 0, 0.3425, 0.3431], ["O", "4a", 0, -0.0149, 0.6953]], "relaxed_in": "r²SCAN+rVV10", "starting_structure": "a calculated one from the Alexandria database"}, "ground_state": {"method": "r²SCAN+rVV10", "program": "dft", "energy_above_hull_meV_per_atom": 78, "magnetic_order": "antiferromagnetic"}, "notes_on_the_results": {"notes": ["In the calculated order, spins are parallel out to 3.32 Å, and opposed in all of the As–As pairs at 5.09 Å and in all of the Sb1–Sb1 pairs at 5.09 Å. An element's sites are numbered as they come in the structure. The real crystal's pattern can be another.", "It isn't an altermagnet, since a translation takes one spin's atoms to the other's, which makes the two spins' bands the same at every k-point. Of the orders that were searched, the best altermagnet lies within 1 meV per magnetic atom of it, which is too close to rank. That compares the best order of each sort on the structure and k-points of the search's rougher runs, and so leaves out what each gains by relaxing.", "The remaining notes are on the crystal's structure and ground state.", "The crystal's relaxation moved far from the starting structure.", "In r²SCAN+rVV10, a gap as narrow as this crystal's is often half the real one, or less."]}}